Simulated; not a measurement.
{"film": "amorphous In–Zn oxide (In:Zn = 1:2)", "defect": "one H in an oxygen vacancy", "method": "Plane-wave PAW DFT in VASP 6.6.1, with the potentials In_d, Ga_d_GW, Zn, O and H, at 450 eV, in a periodic amorphous cell of about 72 metal atoms, made self-consistent at the one k-point (¼, ¼, ¼). Each run begins with a rough one in PBEsol, which in a charged cell gives a BRMIX warning, as it starts from neutral atoms. Every run is a single point at a structure that r²SCAN relaxed in our DFT code, in a cell that a learned potential had quenched. A defect's structure is a minimum from a search about one site. It needn't be the lowest there, nor its charge the stable one. The cell has one defect for about 100 O, and a uniform background cancels any charge. Its O are matched to the perfect film's by the least movement, which also names any vacant site, and a distance from the defect is from the nearest of that site and its H. r²SCAN and LAK are meta-GGAs, and HSE06 is a screened hybrid. A shift is a core electron's binding energy, as XPS sees it, less its element's mean in the perfect cell. An initial-state shift has no hole, and is that of the depth of r²SCAN's 1s level, for the metals too. A shift with the hole comes from the cost in total energy of taking an electron from one atom's O 1s, In 3d, Ga 2p or Zn 2p shell and out of the cell, while the valence electrons relax, without spin, and the atoms and the other core electrons are held. That cost less the 1s level's depth is set against its mean over eight O, or two atoms of that metal, drawn at random from the perfect cell, and the difference is added to the initial-state shift. A defect's cell is aligned with the perfect one on the levels of the half of the atoms that lie furthest from the defect. The atoms described are any hydroxyl's O, the nearest metal to any H on metal and, where electrons are trapped, the nearby metal or pair of metals whose spheres gain most s electrons in r²SCAN. Beside an H, those must also match the metals that hold the electrons in our DFT code. If that leaves no O or no metal, the most changed one is added, which is that within 4 Å whose 1s level the defect moves most, up or down. In, Ga and Zn count as bonded to O within 2.65, 2.35 and 2.5 Å, and to H within 2.45, 2.2 and 2.25, and H to O within 1.3.", "film's_making": "The film is modelled by 7 cubic, periodic and stoichiometric cells of 156 atoms, with no surface and no hydrogen of their own. A learned potential cooled each from a melt, at 10 K/ps from 1,900 to 700 K, at no pressure. 1 more of this film's cells was dropped for beginning to crystallise. r²SCAN relaxed the cells to zero pressure, though a cube keeps a shear stress of about 1 GPa, and aged them: it put a vacancy (neutral, and +2) or a proton at each O, or a hydride beside each metal atom, relaxed, undid that and relaxed again, and kept any form that was over 0.04 eV lower with no O–O or metal–metal bond. A wider search can still find lower ones. A sputtered or ALD film isn't made so, and its structure may differ.", "known_errors": "An initial-state shift can have the wrong sign beside a defect: in our first 450 or so defects, r²SCAN's hole added 0.4 to 1.0 eV at a hydroxyl, and took 0.3 to 1.0 eV from a metal with trapped electrons, 0.2 ± 0.1 from a hydride's metal and 0.1 ± 0.2 from an O beside a vacancy. Beside a charged defect that was alone, with no free carriers, the shifts would be roughly 0.2 eV higher for each positive charge and lower for each negative one, which can be 100% of them, and that isn't added. The few drawn atoms leave the zero of the shifts with a hole unsure by about 0.04 eV, or 8% of a shift of 0.5 eV. In five defects' cells, a cutoff of 600 eV or four k-points moved r²SCAN's shifts by at most 0.01 eV, or 2% of their mean size. Between gases, such shifts were within about 5% of those of PySCF with all electrons, though each metal had only two or three gases. No larger cell was tried, and no second code has repeated a film.", "lab_check": "Against hydroxyls' measured O 1s shifts in eight crystalline hydroxides and oxyhydroxides, r²SCAN's were 14% (0.16 eV) off on average, mostly too small, which passes our bar of 25%. LAK's and HSE06's were 12% off. In amorphous InGaZnO₄, ZnGa₂O₄ and ZnAl₂O₄, seven separations of O 1s from a metal's line, less the same in that metal's own oxide, were 92% (0.23 eV) off in r²SCAN, which misses that bar, though the sources themselves scatter by 0.1 to 0.3 eV. The shifts of metal–metal bonds in GaSe and InSe had the right sign and were 33% too small, but are too few for a test. No shift at a vacancy or a hydride was checked.", "series": "XPS shifts: single H atoms in oxygen vacancies in amorphous In–Zn oxide (In:Zn = 1:2)", "cell": {"name": "cell 3, site 80", "atoms_with_no_defect": "In24 Zn48 O84", "side_Å": 12.44, "film's_density_g/cm³": 6.17}, "charge": "−1", "hydrogen_is": "H on metal", "metals_about_the_vacant_site_in_the_perfect_film": "Zn4", "atoms_within_4_Å_of_the_defect_or_described_below,_by_their_numbers_in_this_cell,_xyz_in_Å": "the vacant site: 0.02 -0.02 -0.23; H 155: 0.00 0.00 0.00; Zn 71: -1.35 0.96 0.06; Zn 32: 1.44 -0.48 0.70; Zn 41: 1.15 1.34 -1.70; O 143: 2.58 0.01 -0.90; O 97: -2.44 -0.95 -0.52; O 87: -1.22 2.12 -1.64; O 114: 0.29 0.12 -3.09; O 86: 1.62 0.76 2.26; O 104: -0.90 2.57 1.33; O 120: 1.47 2.67 -0.29; O 154: 1.59 -2.28 1.41; Zn 62: 1.95 -0.89 -2.63; Zn 50: 1.08 2.60 1.60; Zn 56: -2.03 -1.89 -2.16; O 113: -3.20 1.36 0.79; Zn 34: -0.29 3.60 -0.74; Zn 64: -2.89 -2.04 1.04; O 117: 2.04 -2.68 -1.94; Zn 45: -0.93 1.62 -3.60; Zn 70: 1.74 -3.51 -0.14; In 11: -1.13 -3.89 -0.28", "about_this_form": ["A wider search in r²SCAN has since found a lower form at this site and charge.", "In r²SCAN this form's highest filled level lies over the conduction edge or within 0.3 eV of it, so in a larger cell the band may take its electrons.", "Its H is bonded as at charge +1, and metals nearby trap the two further electrons. Except in Ga-rich films with no In, such forms nearly always lie over their site's form at +1 in HSE06, even with the Fermi level at the conduction edge.", "The film doesn't go back once this defect is undone, so its changes include a lasting rearrangement."], "atoms": [{"line": "O 1s of atom 87", "is": "the most changed O within 4 Å", "neighbours_(and_how_many_O_each_metal_has)": "Zn at 1.97 Å (5 O), Zn at 2.03 Å (4 O), Zn at 2.04 Å (4 O), Zn at 2.06 Å (4 O), Zn at 2.50 Å (5 O)", "from_the_defect_Å": 2.85, "in_the_perfect_film": "Zn at 2.01 Å (4 O), Zn at 2.03 Å (4 O), Zn at 2.06 Å (5 O), Zn at 2.11 Å (4 O), Zn at 2.20 Å (6 O)", "moved_from_there_Å": 0.29, "initial-state_shift_in_r²SCAN_eV": 0.23, "of_which_the_change_from_the_perfect_film_eV": 0.3, "shift_with_the_hole_eV": {"r²SCAN": 0.17, "LAK": 0.15, "HSE06": 0.15}}, {"line": "Zn 2p of atom 71", "is": "the nearest metal to an H on metal", "neighbours": "O at 2.03, 2.06, 2.11 and 2.28 Å; H at 1.65 Å; nearest metal Zn at 2.80 Å", "from_the_defect_Å": 1.65, "in_the_perfect_film": "O at 1.88, 1.94, 1.95 and 2.11 Å; nearest metal Zn at 2.83 Å", "moved_from_there_Å": 0.46, "initial-state_shift_in_r²SCAN_eV": 0.47, "of_which_the_change_from_the_perfect_film_eV": 0.54, "shift_with_the_hole_eV": {"r²SCAN": 0.32, "LAK": 0.3, "HSE06": 0.33}}, {"line": "In 3d of atom 11", "is": "a metal with a share of the trapped electrons", "neighbours": "O at 2.22, 2.23 and 2.26 Å; nearest metal Zn at 2.87 Å", "from_the_defect_Å": 4.03, "in_the_perfect_film": "O at 2.12, 2.17, 2.19, 2.20, 2.26 and 2.37 Å; nearest metal Zn at 3.01 Å", "moved_from_there_Å": 2.67, "s_electrons_gained_in_r²SCAN": 0.32, "initial-state_shift_in_r²SCAN_eV": 0.4, "of_which_the_change_from_the_perfect_film_eV": 0.43, "shift_with_the_hole_eV": {"r²SCAN": -0.26, "LAK": -0.27, "HSE06": -0.26}}], "other_atoms_within_4_Å": {"columns": "the atom (and its neighbours), its distance from the defect in Å, its initial-state shift in r²SCAN, and the change in that from the perfect film, in eV", "rows": ["Zn 32 (3 O and 1 H, was 4 O) 1.67 0.42 0.74", "Zn 41 (5 O, was 6 O) 2.30 0.44 0.48", "O 143 (InZn3) 2.64 0.17 0.14", "O 97 (Zn4, was InZn3) 2.65 0.17 0.13", "O 114 (Zn4, was Zn5) 2.88 -0.04 -0.02", "O 86 (InZn3) 2.88 0.38 0.09", "O 104 (InZn4, was InZn3) 3.03 -0.27 0.22", "O 120 (InZn3) 3.06 -0.22 0.17", "O 154 (Zn4) 3.12 -0.02 0.05", "Zn 62 (4 O) 3.20 0.05 -0.11", "Zn 50 (4 O) 3.24 -0.06 0.22", "Zn 56 (3 O, was 4 O) 3.38 0.81 0.73", "O 113 (In2Zn2) 3.56 0.17 0.20", "Zn 34 (5 O, was 4 O) 3.67 -0.24 0.09", "Zn 64 (3 O, was 4 O) 3.69 0.54 0.31", "O 117 (Zn4) 3.75 0.05 -0.07", "Zn 45 (4 O, was 5 O) 3.87 0.22 0.14", "Zn 70 (4 O) 3.89 0.11 0.15"]}, "initial-state_shifts_in_r²SCAN_of_the_cell's_83_O": {"mean_change_from_the_perfect_film_of_the_10_within_4_Å_eV": 0.12, "greatest_eV": {"here": 0.8, "at_the_same_sites_in_the_perfect_film": 0.63}, "number_over_+0.8_eV": {"here": 0, "at_the_same_sites_in_the_perfect_film": 0}}, "rough_addition_to_the_shifts_beside_the_defect_if_it_were_alone,_with_no_background_or_free_carriers,_as_a_point_charge_in_the_film's_calculated_static_permittivity_eV": -0.19, "mean_seconds_for_one_hole_on_16_vCPUs,_with_the_last_two_starting_from_r²SCAN's_orbitals": {"the start in PBEsol": 179, "r²SCAN": 334, "LAK": 472, "HSE06": 1484}, "run_times": ["r²SCAN ground state, with core levels and field gradients, in VASP, 2 runs (156 atoms): 632 to 691 s each on 16 vCPUs (AMD EPYC).", "single points with a core hole in r²SCAN, then LAK, then HSE06, in VASP, 3 runs (156 atoms): 1,899 to 2,922 s each on 16 vCPUs (Intel Xeon).", "LAK ground state, with core levels and field gradients, in VASP (156 atoms): 934 s on 16 vCPUs (AMD EPYC).", "HSE06 ground state, with core levels and field gradients, in VASP (156 atoms): 2,945 s on 16 vCPUs (AMD EPYC)."]}